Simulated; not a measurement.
{"formula": "RbFeTeO6", "space_group": "P312", "property": "refractive index and optical absorption", "method": {"name": "r²SCAN+U by independent particles, moved to HSE06's gap, without excitons, local fields, phonons or spin–orbit coupling", "program": "dft", "known_error": "We have no test on magnets, and in our tests on 54 other crystals with direct gaps over 1.2 eV, it missed the refractive index measured below the gap by 3% on average."}, "notes": ["In a magnet one shift for all transitions is crude, and those within an ion's own shell, which colour many such crystals, are missing. If p, d or f levels of Te form a band edge, spin–orbit coupling mixes them, which can brighten a weak or forbidden transition, though not one that parity forbids.", "The onsets share the error of HSE06's gap. In our tests on 44 magnetic insulators of 3d metals, HSE06 missed the measured gap, mostly an edge of absorption, by 0.7 eV on average, and was usually too wide.", "Coordinates of k are in the reciprocal axes of the conventional cell.", "The remaining notes are on the crystal's structure and ground state.", "In our tests on oxides, the gap in r²SCAN with a U missed measured ones by 0.5 eV on average, and was about as often too wide as too narrow.", "r²SCAN+U can choose the wrong magnetic order, or give one to a crystal that really has none."], "caution": "The crystal's structure or ground state is in some doubt; see the notes after the results.", "structure": {"cell": {"a": 5.054, "c": 6.388}, "sites": [["Rb", "1a", 0, 0, 0], ["Fe", "1d", "1/3", "2/3", 0.5], ["Te", "1f", "2/3", "1/3", 0.5], ["O", "6l", 0.0089, 0.3885, 0.3328]], "relaxed_in": "r²SCAN+U (U = 2.5 eV on Fe)", "starting_structure": "a calculated one from the Alexandria database"}, "values": {"refractive_index_at_long_wavelengths": 2.14, "electronic_permittivity": 4.6, "refractive_index_at_589_nm": 2.38, "refractive_index_at_589_nm_by_polarisation": {"across c": 2.51, "along c": 2.1}, "birefringence_at_long_wavelengths": 0.268, "birefringence_at_589_nm": 0.414, "abbe_number": null, "onset_of_direct_absorption_at_1_per_μm_eV": 2.74, "onset_above_band_gap_eV": 0.05, "onset_of_direct_absorption_at_10_per_μm_eV": 2.76, "direct_absorption_at_589_nm_per_μm": 0, "efficiency_of_an_ideal_solar_cell_0.5_μm_thick_by_direct_absorption_percent": 8.0}, "ground_state": {"method": "r²SCAN+U", "program": "dft", "energy_above_hull_meV_per_atom": 69, "magnetic_order": "ferromagnetic", "kind_of_order_is_decided_in_this_method": false}, "notes_on_the_results": {"notes": ["Every transition is moved up by 0.97 eV, which makes the least direct gap 2.74 eV, as in HSE06. The band gap in HSE06 is 2.69 eV, and without phonons nothing is absorbed between the two.", "The transition across r²SCAN+U's least direct gap, at a point near k = (0.67, −0.33, 0.14), is weak: its Kane energy 2|p|²/m is 0.52 eV, as a mean over polarisations (0.79 across c and 0.00 along c). The first transition at that point whose mean Kane energy is 1 eV or more lies 1.94 eV higher. But absorption is strong just above that gap, so the transition across the least direct gap doesn't describe the edge.", "Up to 10 eV, the mean ε₂, smoothed by 0.1 eV, has peaks of 5.8 at 3.4 eV, 4.1 at 5.3 eV and 3.2 at 7.2 eV.", "The mean index rises by 0.3421 from 656 to 486 nm, for an Abbe number of 4.0, which doesn't count, since the crystal absorbs at or near those wavelengths.", "Sunlight (AM1.5G) offers 4.1 mA/cm² above the band gap of 2.69 eV, of which a film 500 nm thick on a mirror, with no reflection at its front, absorbs 3.7. With only the radiative loss of a perfect absorber with that gap, a film's efficiency would be 8.0%.", "The remaining notes are on the crystal's structure and ground state.", "The magnetic order is undecided, since the lowest states are too close to rank with confidence."]}, "run_times": {"this_property": ["HSE06 single point with band energies (9 atoms, 4×4×4 k-mesh, bands at 3 k-points, spin-polarised): 25 s on 16 vCPUs (Intel Xeon 6975P-C).", "r²SCAN+U single point with independent-particle optics (9 atoms, 294 k-points, 147-point k-mesh for the optics, 75 bands, k·p interpolation between the k-points, spin-polarised): 64 s on 4 vCPUs (AMD EPYC).", "r²SCAN+U single point with independent-particle optics (9 atoms, 294 k-points, 1 k-point for the optics, 19 empty bands, spin-polarised): 66 s on 4 vCPUs (Intel Xeon).", "Together these used 15 vCPU-minutes."]}}